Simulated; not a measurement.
{"material": "amorphous Si₀.₇Sr₀.₃O₁.₇ on 4H-SiC", "family": "amorphous insulators on GaN and silicon carbide", "design": {"channel": "4H-SiC", "host": "Si", "guest": "Sr", "share": 0.3, "nitrogen": 0}, "what": "one cell of amorphous Si₀.₇Sr₀.₃O₁.₇", "formula": "Sr12O68Si28", "method": "Quenched from the melt with the learned potential PET-MAD, which also gave the vibrations, and relaxed with its cell in r²SCAN (our DFT code). The gap with vibrations is from one snapshot, so its difference from the gap at rest is noisy. A gap is at Γ. It passes over one filled level for every 20 anions, and up to as many empty ones that are spread over fewer than ten atoms. The optical permittivity is from r²SCAN in VASP.", "check_against_measurements": {"summary": "Barriers for holes were compared with 18 photoemission values from three groups, mostly of simple oxides on GaN. A change of insulator within one group's values was 0.63 eV off, against 1.03 eV for predicting no change, but among the metal oxides alone it was hardly better than predicting no change. Barriers for electrons failed the same check (1.6 eV off, no better than no change), and oxynitrides, the interface's own dipole and the other properties are unchecked.", "properties": {"barrier for holes": {"bar": "missed, with an error in a change of 0.63 eV, where 0.5 was allowed and predicting no change gives 1.03", "least_change_taken_as_resolved": "0.65 eV"}}, "failed": {"barrier for electrons": "an error in a change of 1.63 eV, against a bar of 0.50 and 1.60 for predicting no change"}}, "known_limit": "Against 12 measured cases on GaN and SiC, ten of this method's conduction edges were within about 0.8 eV, as often high as low. MgO's was about 3 eV too low, and that of an oxide of Al and Ti 1.5 eV too high. So a change in the barrier for electrons between insulators was no better than predicting none.", "caveats": ["By our own rule, a cell is partly crystallised if its cations' strongest Bragg peak is over half a perfect crystal's. Glassy ones have 0.15 to 0.4 of it, and some lie between.", "The hybrid's gaps of these glasses can miss those of real films by about 2 eV either way. Silica's is 9.9 eV against a measured 8.9 (Afanas'ev and Stesmans, 2000), and MgO's barriers on GaN are 2.3 eV for holes and 0.1 for electrons, against a measured 1.2 and 2.8 (Supardan and colleagues, 2019)."], "quench_ps": 13.8, "partly_crystallised": false, "density_g_cm3": 2.754, "optical_permittivity_zz": 2.283, "gap_ev": {"r2scan": 4.707, "hse06": 5.764, "dielectric_dependent_pbe0": 8.364, "dielectric_dependent_pbe0_with_vibrations": 8.121}, "cations": {"Si": {"anions_around": 4.0, "median_bond_angstrom": 1.624}, "Sr": {"anions_around": 5.833, "median_bond_angstrom": 2.526}}, "largest_force_left_ev_angstrom": 0.021, "structure_from_learned_potential": {"lattice_angstrom": [[12.102, 0.0, 0.0], [0.0, 12.102, 0.0], [0.0, 0.0, 12.102]], "sites_fractional": [["O", 0.7157, 0.2189, 0.659], ["Si", 0.644, 0.0973, 0.2544], ["O", 0.3084, 0.6078, 0.9642], ["O", 0.7146, 0.2015, 0.208], ["Si", 0.6841, 0.2871, 0.102], ["Si", 0.3429, 0.3666, 0.3686], ["O", 0.335, 0.173, 0.6649], ["O", 0.4369, 0.3103, 0.2904], ["Si", 0.122, 0.9237, 0.217], ["O", 0.4835, 0.9496, 0.7941], ["O", 0.7159, 0.7511, 0.8291], ["Sr", 0.8775, 0.0731, 0.3782], ["Si", 0.0631, 0.1778, 0.8841], ["O", 0.9847, 0.4897, 0.8207], ["O", 0.5721, 0.1404, 0.7795], ["O", 0.7331, 0.7835, 0.2472], ["Si", 0.4381, 0.6892, 0.6562], ["Si", 0.4542, 0.2318, 0.1826], ["O", 0.9246, 0.9337, 0.9934], ["O", 0.0736, 0.0976, 0.9919], ["O", 0.2228, 0.3579, 0.3153], ["O", 0.1043, 0.1094, 0.6203], ["O", 0.0695, 0.1002, 0.3989], ["O", 0.2396, 0.9759, 0.2468], ["O", 0.8043, 0.2527, 0.4471], ["Si", 0.1443, 0.0607, 0.4995], ["Sr", 0.1192, 0.8293, 0.6752], ["O", 0.526, 0.9108, 0.4499], ["O", 0.0316, 0.5137, 0.4576], ["O", 0.5481, 0.2913, 0.1061], ["O", 0.5658, 0.6956, 0.6904], ["O", 0.9424, 0.7104, 0.7666], ["O", 0.7561, 0.0243, 0.7752], ["Si", 0.5008, 0.0664, 0.8643], ["Sr", 0.3288, 0.8988, 0.4113], ["Sr", 0.7989, 0.8497, 0.6774], ["O", 0.7301, 0.599, 0.3543], ["O", 0.3608, 0.7118, 0.3496], ["O", 0.2197, 0.6152, 0.4879], ["O", 0.7076, 0.8465, 0.04], ["Sr", 0.8487, 0.4458, 0.4288], ["O", 0.9729, 0.1384, 0.7953], ["Si", 0.0281, 0.6122, 0.779], ["Sr", 0.1724, 0.1811, 0.2418], ["O", 0.9335, 0.4387, 0.2345], ["O", 0.3674, 0.6241, 0.7504], ["O", 0.5142, 0.1136, 0.2276], ["O", 0.5149, 0.6724, 0.9008], ["Si", 0.1747, 0.5995, 0.988], ["Si", 0.5734, 0.0283, 0.4835], ["O", 0.3391, 0.8026, 0.8689], ["Sr", 0.7507, 0.0382, 0.9732], ["Si", 0.8526, 0.4732, 0.1374], ["Si", 0.0171, 0.4289, 0.9378], ["O", 0.3767, 0.8142, 0.6549], ["O", 0.4782, 0.121, 0.5064], ["Si", 0.3418, 0.6147, 0.435], ["Sr", 0.8551, 0.7401, 0.9675], ["O", 0.6573, 0.0766, 0.3866], ["Si", 0.8012, 0.669, 0.2691], ["O", 0.8939, 0.1301, 0.5908], ["O", 0.736, 0.4072, 0.1363], ["Si", 0.3702, 0.888, 0.7691], ["Sr", 0.5649, 0.7316, 0.3616], ["O", 0.0795, 0.8371, 0.3085], ["O", 0.5352, 0.8529, 0.1932], ["O", 0.0389, 0.7293, 0.4999], ["Si", 0.0287, 0.9837, 0.0506], ["Si", 0.3626, 0.1817, 0.5341], ["O", 0.4321, 0.6382, 0.5343], ["O", 0.3582, 0.3073, 0.4906], ["Si", 0.3845, 0.6718, 0.8771], ["O", 0.1819, 0.1807, 0.8244], ["O", 0.7039, 0.9933, 0.1948], ["O", 0.7349, 0.2469, 0.9878], ["Si", 0.8228, 0.2479, 0.5773], ["Si", 0.6628, 0.8645, 0.16], ["Sr", 0.1098, 0.5274, 0.2651], ["Si", 0.6238, 0.6584, 0.8141], ["Si", 0.98, 0.7941, 0.3937], ["Si", 0.2862, 0.1161, 0.7747], ["O", 0.1676, 0.9315, 0.5158], ["O", 0.6676, 0.5352, 0.8157], ["O", 0.8643, 0.3622, 0.6269], ["O", 0.9252, 0.6956, 0.3166], ["Si", 0.6757, 0.0983, 0.7037], ["O", 0.137, 0.467, 0.9797], ["O", 0.1163, 0.6534, 0.8752], ["Si", 0.0906, 0.6051, 0.5267], ["O", 0.6474, 0.0198, 0.5956], ["O", 0.022, 0.019, 0.187], ["O", 0.2691, 0.979, 0.755], ["O", 0.8955, 0.8824, 0.4377], ["Si", 0.9837, 0.0771, 0.6752], ["O", 0.9114, 0.4629, 0.0143], ["O", 0.377, 0.1196, 0.8729], ["O", 0.5469, 0.0434, 0.9834], ["O", 0.1273, 0.8933, 0.082], ["Sr", 0.399, 0.9798, 0.1043], ["O", 0.9718, 0.9477, 0.6886], ["O", 0.0196, 0.2967, 0.9258], ["Sr", 0.7675, 0.3742, 0.8102], ["O", 0.096, 0.6004, 0.6619], ["O", 0.3745, 0.4963, 0.3843], ["O", 0.269, 0.1122, 0.467], ["O", 0.8222, 0.6077, 0.1475], ["O", 0.1352, 0.6411, 0.1037], ["O", 0.3426, 0.185, 0.1329]]}, "structure_after_r2scan": {"lattice_angstrom": [[12.199, 0.458, 0.289], [0.458, 11.862, 0.263], [0.289, 0.263, 12.219]], "sites_fractional": [["O", 0.7074, 0.2285, 0.6625], ["Si", 0.6436, 0.0983, 0.2565], ["O", 0.3086, 0.5887, 0.9635], ["O", 0.719, 0.1996, 0.2141], ["Si", 0.6937, 0.2914, 0.1081], ["Si", 0.3302, 0.379, 0.3655], ["O", 0.3253, 0.1742, 0.659], ["O", 0.4343, 0.3355, 0.2862], ["Si", 0.1212, 0.9299, 0.2158], ["O", 0.4821, 0.9346, 0.7898], ["O", 0.6978, 0.7612, 0.8156], ["Sr", 0.8785, 0.0944, 0.3699], ["Si", 0.0493, 0.1677, 0.8768], ["O", 0.987, 0.4858, 0.8262], ["O", 0.5518, 0.1362, 0.763], ["O", 0.7263, 0.783, 0.2567], ["Si", 0.4468, 0.6636, 0.6573], ["Si", 0.4577, 0.2525, 0.1844], ["O", 0.9133, 0.913, 0.0147], ["O", 0.0546, 0.073, 0.9746], ["O", 0.2176, 0.3619, 0.3106], ["O", 0.098, 0.1154, 0.6097], ["O", 0.0704, 0.1166, 0.3915], ["O", 0.2328, 0.988, 0.2345], ["O", 0.7983, 0.2685, 0.4515], ["Si", 0.1459, 0.0712, 0.4895], ["Sr", 0.1402, 0.8258, 0.6593], ["O", 0.5394, 0.9068, 0.4673], ["O", 0.0625, 0.5211, 0.4528], ["O", 0.5582, 0.3061, 0.1107], ["O", 0.5741, 0.6578, 0.6859], ["O", 0.9359, 0.7112, 0.78], ["O", 0.7505, 0.0284, 0.7771], ["Si", 0.4919, 0.0547, 0.852], ["Sr", 0.3522, 0.9254, 0.3911], ["Sr", 0.8125, 0.8558, 0.6768], ["O", 0.7519, 0.6004, 0.3758], ["O", 0.3747, 0.7291, 0.3692], ["O", 0.2227, 0.6523, 0.514], ["O", 0.6856, 0.8369, 0.0485], ["Sr", 0.8809, 0.4477, 0.4426], ["O", 0.9618, 0.1492, 0.7857], ["Si", 0.027, 0.6099, 0.7809], ["Sr", 0.1655, 0.2001, 0.2294], ["O", 0.9461, 0.4238, 0.2407], ["O", 0.3744, 0.6024, 0.7541], ["O", 0.5148, 0.1278, 0.2348], ["O", 0.5137, 0.6568, 0.8954], ["Si", 0.1743, 0.5839, 0.9761], ["Si", 0.5796, 0.027, 0.4887], ["O", 0.3341, 0.7886, 0.8623], ["Sr", 0.7427, 0.0311, 0.9741], ["Si", 0.8622, 0.4673, 0.1493], ["Si", 0.0208, 0.4215, 0.9417], ["O", 0.3907, 0.7975, 0.6543], ["O", 0.4743, 0.1202, 0.5019], ["Si", 0.3395, 0.6276, 0.4469], ["Sr", 0.8285, 0.7214, 0.9639], ["O", 0.6599, 0.0726, 0.3859], ["Si", 0.8096, 0.6719, 0.2794], ["O", 0.8864, 0.1252, 0.589], ["O", 0.7488, 0.4052, 0.1436], ["Si", 0.3747, 0.8741, 0.7636], ["Sr", 0.5748, 0.7246, 0.3883], ["O", 0.0837, 0.8411, 0.3121], ["O", 0.5257, 0.8675, 0.2174], ["O", 0.0243, 0.7366, 0.5019], ["Si", 0.0161, 0.9677, 0.0549], ["Si", 0.3561, 0.1868, 0.5292], ["O", 0.4363, 0.6118, 0.5388], ["O", 0.3507, 0.3171, 0.4866], ["Si", 0.3849, 0.6544, 0.8756], ["O", 0.1684, 0.1698, 0.8159], ["O", 0.6948, 0.9933, 0.1869], ["O", 0.7445, 0.2451, 0.9952], ["Si", 0.8155, 0.251, 0.5794], ["Si", 0.6511, 0.8648, 0.1701], ["Sr", 0.1102, 0.5388, 0.2562], ["Si", 0.6288, 0.6528, 0.8124], ["Si", 0.9767, 0.8036, 0.39], ["Si", 0.2792, 0.1079, 0.7668], ["O", 0.1811, 0.9385, 0.5015], ["O", 0.7003, 0.5386, 0.8395], ["O", 0.8679, 0.3554, 0.629], ["O", 0.931, 0.7058, 0.3133], ["Si", 0.6699, 0.1035, 0.7013], ["O", 0.1419, 0.4486, 0.974], ["O", 0.1261, 0.6389, 0.8594], ["Si", 0.0956, 0.615, 0.5276], ["O", 0.6552, 0.0273, 0.5942], ["O", 0.0125, 0.0225, 0.1839], ["O", 0.2727, 0.9712, 0.7414], ["O", 0.8877, 0.8979, 0.4282], ["Si", 0.9823, 0.0796, 0.6711], ["O", 0.9212, 0.4657, 0.0253], ["O", 0.363, 0.1051, 0.8661], ["O", 0.5416, 0.04, 0.9682], ["O", 0.1251, 0.8843, 0.0893], ["Sr", 0.4031, 0.0026, 0.104], ["O", 0.9846, 0.9472, 0.6935], ["O", 0.0123, 0.2876, 0.9308], ["Sr", 0.7882, 0.3624, 0.8187], ["O", 0.0837, 0.5949, 0.6592], ["O", 0.3364, 0.5139, 0.381], ["O", 0.2677, 0.1258, 0.4604], ["O", 0.8284, 0.6047, 0.1634], ["O", 0.1211, 0.6324, 0.0844], ["O", 0.3511, 0.2102, 0.1342]]}, "run_times": ["r²SCAN and HSE06 on the channel's crystal in our DFT code (8 atoms): 8 s on 16 vCPUs (Intel Xeon).", "melt, quench and vibrations of the glass with PET-MAD, 6 runs (108 atoms): 1,005 to 2,732 s each on 4 vCPUs (AMD EPYC, Intel Xeon).", "r²SCAN relaxation of the glass in our DFT code, 6 runs (108 atoms): 101 to 425 s each on 16 vCPUs (AMD EPYC, Intel Xeon).", "levels of the glass in our DFT code, once with HSE06 and twice with dielectric-dependent PBE0, 6 runs (108 atoms): 180 to 678 s each on 16 vCPUs (AMD EPYC, Intel Xeon).", "melt and quench of the insulator on the channel with PET-MAD, 10 runs (288 atoms): 872 to 1,787 s each on 16 vCPUs (AMD EPYC, Intel Xeon).", "r²SCAN relaxation of the stack in our DFT code, 10 runs (384 atoms): 221 to 599 s each on 16 vCPUs (AMD EPYC, Intel Xeon)."]}